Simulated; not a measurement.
{"formula": "FeSi", "space_group": "P2_13", "property": "dilute substitutional solute", "of": {"solute": "Co"}, "method": {"name": "r²SCAN supercell, relaxed in a fixed cell and corrected for its strain", "program": "dft", "known_error": "In pure non-magnetic metals, plain r²SCAN missed 22 measured heats of solution by 0.13 eV on average and up to 0.5, 32 changes of volume by 0.6 Å³ and up to 3.8, with transition metals' the worst, and 18 bindings with a vacancy by 0.07 eV and up to 0.2, and all three heats at saturation were 0.3 to 0.7 eV too high; no compound was checked; no magnet was checked in this functional."}, "notes": ["One atom of Co took the place of one of Fe or Si in an antiferromagnetic supercell of 80 atoms that repeats every 9.8 Å, and the atoms were relaxed in the fixed cell. Each of four unlike sites was calculated.", "The remaining notes are on the crystal's structure and ground state.", "r²SCAN can give a metal moments that are too large, or that the real one lacks, and can choose the wrong order."], "caution": "Some of these results are doubtful; see the notes after them.", "structure": {"cell": {"a": 4.445}, "sites": [["Fe", "4a", 0.1109, 0.1109, 0.1109], ["Si", "4a", 0.4052, 0.4052, 0.4052]], "relaxed_in": "r²SCAN", "starting_structure": "a calculated one from the Materials Project"}, "values": {"replaces": "Fe", "heat_of_solution_from_its_element_eV": -0.66, "chemical_potential_of_the_replaced_atom_for_that_heat_from_its_element_eV": -0.26, "heat_of_solution_at_saturation_eV": 0.09, "change_of_volume_Å3_per_solute_atom": -0.7, "solute_moment_μB": 0.4}, "ground_state": {"method": "r²SCAN", "program": "dft", "energy_above_hull_meV_per_atom": 0, "magnetic_order": "antiferromagnetic", "kind_of_order_is_decided_in_this_method": false}, "notes_on_the_results": {"notes": ["Those differ slightly, which adds to the error of any difference between the runs, and can by itself fail a check.", "Its heat of solution on Fe is −0.66 eV, counted from ferromagnetic fcc Co (space group Fm-3m, lower in r²SCAN than its usual form), so dissolving it gives off heat. That is for the growth of the host that favours the solute most, with a chemical potential, counted from the element at 0 K, of −0.26 eV for Fe, in equilibrium with solid FeSi₂ from the Materials Project. The heat would be −0.61 eV on Fe, 1.00 eV on Si and 1.19 eV on Si, in the growth that favours each. So those differences needn't be site preferences. The Co prefers the site of Fe to that of Si by 1.76 eV where the host is grown poorest in Fe, and the site of Fe to that of Si by 1.57 eV where it is poorest in Si. At saturation the heat on Fe is 0.09 eV, with chemical potentials, counted from the elements at 0 K, of −0.65 eV for Co and −0.16 eV for Fe, in equilibrium with solid Fe₃CoSi₄ from OQMD. That heat depends on how stable solid Fe₃CoSi₄ really is, for which only a predicted structure was used. The higher the heat at saturation, the less dissolves. r²SCAN puts the magnetic metal Co too low in energy beside many of its compounds, so a heat that is counted from it may be some tenths of an eV too high, above all where the solute loses its moment.", "With the Co on Fe, relaxing moves the nearest atoms: 7 Si by under 0.01 Å on average; 2 Fe by 0.02 Å outwards. The Co ends 0.03 Å off the site, and as nearest neighbours has 7 Si at 2.27 to 2.48 Å and 2 Fe at 2.69 Å. By the cell's stress and the host's bulk modulus, each atom of Co would shrink the crystal by 0.7 Å³, or 7% of a mean atom's volume. The Co has a moment of 0.36 μB. A real solute's may fluctuate or be screened, which this calculation can't show, and its size and heat depend on it. The cell has a net moment of 0.38 μB, against the solute's.", "On Fe the Co would change the volume by −1.0 Å³, has a moment of 0.60 μB, and has 7 Si at 2.27 to 2.48 Å and 3 Fe at 2.68 to 2.72 Å. On Si it would change the volume by +3.2 Å³, has a moment of 2.05 μB, and has 7 Fe at 2.34 to 2.53 Å and 6 Si at 2.62 to 2.78 Å. On Si it would change the volume by +2.4 Å³, has a moment of 2.00 μB, and has 7 Fe at 2.31 to 2.46 Å and 5 Si at 2.59 to 2.73 Å.", "No site between the atoms was calculated. Each cell was relaxed again after the Co had been pushed 0.3 Å off its place, so that no symmetry could hold it. That gained no more than 0.02 eV. A lower form may still have been missed. Zero-point motion and the entropy of vibrations are left out.", "The remaining notes are on the crystal's structure and ground state.", "The magnetic order is undecided, since the lowest states are too close to rank with confidence.", "In its magnetic order, a distortion strains the crystal by up to 1.5% and shifts atoms by up to 0.05 Å, which is averaged out in the structure that is given."]}, "run_times": {"this_property": ["Choice of a supercell: 2 s on 16 vCPUs (Intel Xeon).", "r²SCAN single point (16 atoms, 900 k-points, spin-polarised): 93 s on 16 vCPUs (AMD EPYC).", "r²SCAN single point, 14 runs (spin-polarised): from 78 s (16 atoms, 900 k-points) to 20 min (80 atoms, 180 k-points) on 16 vCPUs (AMD EPYC), summing to 1.7 h.", "r²SCAN relaxation in a fixed cell, 11 runs (80 atoms, 3×3×3 k-mesh, spin-polarised): from 3.1 min (5 steps) to 7.1 min (6 steps) on 16 vCPUs (AMD EPYC), summing to 51 min.", "r²SCAN relaxation in a fixed cell (80 atoms, 3×3×3 k-mesh, spin-polarised, 5 steps): 73 min on 16 vCPUs (AMD EPYC).", "Together these used 61 vCPU-hours.", "Its runs, timed or not, include those on the perfect crystal, but not any shared ones behind its elements' energies and its competing phases."]}}